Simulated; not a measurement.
{"formula": "Fe3Co2Ir", "space_group": "Cmmm", "property": "orbital make-up of the electronic states", "method": {"name": "r²SCAN, with Löwdin's projections of the states", "program": "our DFT code", "known_error": "In our tests on 61 crystals, our DFT code and VASP agreed within 0.05 eV on a centre and 1 point on a share nine times in ten, but another choice of orbitals often changes a share by 10 to 60% of itself, and typically moves a centre by 0.1 eV, or by 0.3 for an early metal's d and 0.7 for a metal's p."}, "notes": ["Our DFT code projects the states on free atoms' orbitals, made orthogonal by Löwdin's method, and our own script averages over energy, so counts and shares are approximate.", "A shell's centre is the mean energy of the middle 80% of its filled states, over all its element's atoms, and its marks are the means around their 10% and 90% points. Its count includes its share of the bonds, so a formally empty shell has one too.", "Energies are from the Fermi level, and states are counted down to −12 eV. A shell may have gaps between its marks, so its centre is a mean and needn't be a level. Weight in a distant band can pull a mark far out, and the centre too.", "Densities of states are of both spins, and are converged to about 5%, except beside narrow peaks and in dips. Those at the Fermi level are averaged over about 0.1 eV, so beside a steep edge they take in its tail.", "The rest of the states lies in shells that aren't named, such as most elements' outer s, or in no orbital, as between the atoms. Most metals' empty p shells aren't projected on, so their neighbours' counts and shares take in part of that weight.", "These states are calculated without spin–orbit coupling, which would split Ir 5d.", "The remaining notes are on the crystal's structure and ground state.", "r²SCAN puts the magnetic metals Cr, Fe and Co too low in energy beside many of their compounds, so one that has been made can seem unstable, most of all where that element is among its competing phases.", "The magnetic orders were compared without spin–orbit coupling, which is strong on Ir, and can change which is lowest.", "r²SCAN can give a metal moments that are too large, or that the real one lacks, and can choose the wrong order."], "values": {"filled_shells": {"Fe 3d": {"electrons_per_atom": 6.6, "centre_eV": -3.78, "lower_mark_eV": -5.8, "upper_mark_eV": -1.8}, "Co 3d": {"electrons_per_atom": 7.8, "centre_eV": -3.06, "lower_mark_eV": -5.2, "upper_mark_eV": -1.6}, "Ir 5d": {"electrons_per_atom": 8.2, "centre_eV": -3.66, "lower_mark_eV": -6.1, "upper_mark_eV": -1.4}}, "states_at_the_fermi_level_per_eV_per_atom": 0.56, "mean_states_per_eV_per_atom_in_ranges_from_the_fermi_level": {"−1.5 to 0 eV": 0.44, "−0.3 to 0 eV": 0.33, "0 to 0.3 eV": 0.85, "0 to 1.5 eV": 1.22}, "shares_at_the_fermi_level_percent": {"Fe 3d": 65, "Co 3d": 12, "Ir 5d": 8, "the rest": 15}, "states_at_the_fermi_level_per_eV_per_atom_of_its_element": {"Fe 3d": 0.72, "Co 3d": 0.21, "Ir 5d": 0.27}}, "structure": {"cell": {"a": 4.103, "b": 12.302, "c": 5.819}, "sites": [["Fe", "4k", 0, 0, 0.2421], ["Fe", "8n", 0, 0.3367, 0.2369], ["Co", "2b", 0.5, 0, 0], ["Co", "2c", 0.5, 0, 0.5], ["Co", "4i", 0, 0.1665, 0], ["Ir", "4j", 0, 0.1667, 0.5]], "relaxed_in": "r²SCAN", "starting_structure": "a calculated one from the Alexandria database"}, "ground_state": {"method": "r²SCAN", "program": "our DFT code", "energy_above_hull_meV_per_atom": 16, "magnetic_order": "ferromagnetic"}, "notes_on_the_results": {"notes": ["Within 1.5 eV of the Fermi level the density of states, per eV and atom and averaged over about 0.1 eV, is highest (1.96) at +1.35 eV. Within 1.5 eV of the Fermi level it is lowest (0.17) at −0.70 eV."]}, "run_times": {"this_property": ["Our DFT code, r²SCAN single point with density of states (12 atoms, 486 k-points, 3,179-point k-mesh for the density of states, spin-polarised): 2.5 min on 16 vCPUs (Intel Xeon)."]}}